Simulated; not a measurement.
{"formula": "BaSrTi2O6", "space_group": "Fm-3m", "property": "the band gap in LAK, TASK, mTASK or HLE17, semilocal stand-ins for a hybrid", "method": {"name": "a meta-GGA made for gaps, starting from the crystal as relaxed in r²SCAN", "program": "VASP 6.6.1", "settings": {"functional": "HLE17"}, "run_in": "HLE17", "in_general": "Each meta-GGA is self-consistent on the ground state's structure and magnetic order, without spin–orbit coupling. In our tests against measured gaps, mean errors for s–p semiconductors and wide-gap insulators were: TASK +0.1 and −0.5 eV, mTASK +0.4 and +0.5, LAK −0.2 and −2.4, HLE17 −0.3 and −1.7, and r²SCAN −0.6 and −2.5. All were low for oxides with empty d shells, and TASK averaged −0.7 in oxides and fluorides. VASP gives the levels, and our own scripts find the band edges. Any check in GPAW calls Libxc through a wrapper of our own for LAK and HLE17, and makes some of its PAW files afresh.", "caveats": ["HLE17's authors scaled its exchange and correlation empirically, partly to match semiconductors' measured band gaps, and this crystal may have been among those used.", "The real crystal has Ba and Sr at random. This is an ordered cubic model of it, in which they alternate."]}, "values": {"band_gap_in_HLE17_in_eV": 1.98, "excess_of_the_least_direct_gap_over_the_band_gap_in_HLE17_in_eV": 0}, "structure": {"cell": {"a": 7.905}, "sites": [["Ba", "4a", 0, 0, 0], ["Sr", "4b", 0.5, 0.5, 0.5], ["Ti", "8c", 0.25, 0.25, 0.25], ["O", "24d", 0, 0.25, 0.25]], "relaxed_in": "r²SCAN", "starting_structure": "a guess, made by putting Sr on some of the Ba sites of a supercell of BaTiO3"}, "notes_on_the_results": {"notes": ["Band gap in HLE17, by VASP, on the structure that r²SCAN gave: 1.98 eV, direct, at Γ.", "Band gap in r²SCAN itself, by our DFT code in the ground state: 2.21 eV, direct, at Γ."]}, "run_times": {"this_calculation": ["VASP, HLE17 ground state and band-edge search (10 atoms, 4×4×4 k-mesh): 1.9 min on 16 vCPUs (AMD EPYC)."]}}